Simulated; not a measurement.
{"formula": "ZrNi4Zn", "space_group": "F-43m", "property": "relaxed structure and formation energy", "method": {"name": "r²SCAN", "program": "dft", "known_error": "On alloys and other crystals with few anions or none in our tests, it missed measured formation enthalpies by 0.05 eV per atom and volumes by 1.5% on average."}, "notes": ["A learned potential took the relaxation's first steps, and DFT finished it. No distortion of lower symmetry was looked for, except any that an order of spins or orbitals brings, so the crystal may be unstable against one.", "The hull is built from a list of measured and predicted phases of these elements, in the same method. Most of those were relaxed by a learned potential and then loosely by DFT, which in a few left the potential's cell as it was.", "In our tests the cohesive energies of 22 transition metals missed by 0.4 eV per atom on average, and a compound carries its elements' errors in proportion.", "The states at the Fermi level are averaged over about 0.1 eV.", "The formation energy is relative to ω-Zr (lower in r²SCAN than its usual form), ferromagnetic fcc Ni and hcp Zn.", "Our list of phases has no other structure of this formula, so none was compared."], "structure": {"cell": {"a": 6.711}, "sites": [["Zr", "4a", 0, 0, 0], ["Ni", "16e", 0.6241, 0.6241, 0.6241], ["Zn", "4c", 0.25, 0.25, 0.25]], "relaxed_in": "r²SCAN", "before_relaxation": {"source": "a calculated one from the Materials Project", "space_group": "F-43m", "cell": {"a": 6.709}, "sites": [["Zr", "4a", 0, 0, 0], ["Ni", "16e", 0.6241, 0.6241, 0.6241], ["Zn", "4c", 0.25, 0.25, 0.25]]}}, "values": {"formation_energy_eV_per_atom": -0.399, "energy_above_hull_meV_per_atom": 0, "cohesive_energy_eV_per_atom": 4.7, "band_gap_eV": 0.0, "states_at_fermi_level_per_eV_per_atom": 0.57, "unenhanced_sommerfeld_coefficient_mJ_per_K2_per_mol_of_atoms": 1.35, "density_g_per_cm3": 8.6, "volume_Å3_per_atom": 12.6, "magnetic_order": "none", "dimensions_of_bonding": 3, "is_polar": false, "nearest_neighbours_Å": {"Ni–Ni": 2.36, "Ni–Zn": 2.78, "Zr–Ni": 2.78}, "neighbours": {"Zr": "12 Ni at 2.78 Å and 4 Zn at 2.91 Å", "Ni": "6 Ni (3 at 2.36 and 3 at 2.39 Å), 3 Zn at 2.78 Å and 3 Zr at 2.78 Å [icosahedron]", "Zn": "12 Ni at 2.78 Å and 4 Zr at 2.91 Å"}, "lowest_mixture_of_other_formulas": [{"formula": "ZrNi3", "space_group": "P6_3/mmc", "share_of_atoms": 0.667, "formation_energy_eV_per_atom": -0.441, "structure_is_from": "the Materials Project"}, {"formula": "NiZn", "space_group": "P4/mmm", "share_of_atoms": 0.333, "formation_energy_eV_per_atom": -0.254, "structure_is_from": "the Materials Project"}], "energy_above_that_mixture_meV_per_atom": -21}, "measured": ["Measured at an unlisted temperature: a = 6.792 Å (Blazina et al., Journal of Nuclear Materials 96, 141, 1981; COD 1523279). The relaxed volume is 3.5% smaller. Only the cell is compared, since that entry's coordinates are uncertain."], "notes_on_the_results": {"notes": ["The relaxed crystal is itself among the listed phases, one from the Materials Project, and the Materials Project or the COD lists a sample in its space group.", "No lower state came from starting with parallel or opposed spins."]}, "run_times": {"relaxation_and_ground_state": ["r²SCAN single point, 12 runs: from 3 s (6 atoms, 8×8×8 k-mesh, light settings) to 2.9 min (12 atoms, 216 k-points, spin-polarised, light settings) on 4 vCPUs (AMD EPYC), summing to 11 min.", "r²SCAN relaxation (6 atoms, 8×8×8 k-mesh, 4 steps): 12 s on 4 vCPUs (AMD EPYC).", "r²SCAN single point with band energies (6 atoms, 9×9×9 k-mesh, bands at 108 k-points): 28 s on 4 vCPUs (AMD EPYC).", "Together these used 45 vCPU-minutes."]}}